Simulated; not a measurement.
{"material": "amorphous Zn₀.₉Hf₀.₁O₁.₁ on GaN", "family": "amorphous insulators on GaN and silicon carbide", "design": {"channel": "GaN", "host": "Zn", "guest": "Hf", "share": 0.1, "nitrogen": 0}, "what": "one periodic stack of amorphous Zn₀.₉Hf₀.₁O₁.₁ and GaN(0001), with two interfaces", "formula": "Ga120Hf7Zn60H18N120O83", "method": "Quenched from the melt with the learned potential PET-MAD, and partly relaxed in r²SCAN with the channel's inner planes held. The barriers use this stack's line-up, HSE06 edges for the channel, and dielectric-dependent PBE0 edges for the vibrating glass. The channel is two mirrored halves, whose backs are capped with hydrogen and face each other across a gap.", "check_against_measurements": {"summary": "Barriers for holes were compared with 18 photoemission values from three groups, mostly of simple oxides on GaN. A change of insulator within one group's values was 0.63 eV off, against 1.03 eV for predicting no change, but among the metal oxides alone it was hardly better than predicting no change. Barriers for electrons failed the same check (1.6 eV off, no better than no change), and oxynitrides, the interface's own dipole and the other properties are unchecked.", "properties": {"barrier for holes": {"bar": "missed, with an error in a change of 0.63 eV, where 0.5 was allowed and predicting no change gives 1.03", "least_change_taken_as_resolved": "0.65 eV"}}, "failed": {"barrier for electrons": "an error in a change of 1.63 eV, against a bar of 0.50 and 1.60 for predicting no change"}}, "known_limit": "Against 12 measured cases on GaN and SiC, ten of this method's conduction edges were within about 0.8 eV, as often high as low. MgO's was about 3 eV too low, and that of an oxide of Al and Ti 1.5 eV too high. So a change in the barrier for electrons between insulators was no better than predicting none.", "caveats": ["By our own rule, a cell is partly crystallised if its cations' strongest Bragg peak is over half a perfect crystal's. Glassy ones have 0.15 to 0.4 of it, and some lie between.", "The hybrid's gaps of these glasses can miss those of real films by about 2 eV either way. Silica's is 9.9 eV against a measured 8.9 (Afanas'ev and Stesmans, 2000), and MgO's barriers on GaN are 2.3 eV for holes and 0.1 for electrons, against a measured 1.2 and 2.8 (Supardan and colleagues, 2019)."], "against_photoemission": "This very pair wasn't compared. In the check's ZnO on GaN, the barrier for holes is 0.71 eV below one group's measured value. This design may miss by another amount.", "quench_ps": 14.7, "partly_crystallised": false, "strongest_bragg_peak_of_the_cations": 0.376, "barriers_ev": {"electrons": -0.426, "holes": 0.651}, "r2scan_gap_at_one_k_point_ev": 2.025, "largest_force_left_ev_angstrom": 0.088, "structure_from_learned_potential": {"lattice_angstrom": [[9.567, 5.524, 0.0], [-9.567, 5.524, 0.0], [0.0, 0.0, 48.872]], "sites_fractional": [["Ga", 0.0003, 0.499, 0.5727], ["Ga", 0.1678, 0.835, 0.5718], ["Ga", 0.0054, 0.0049, 0.5762], ["Ga", 0.1693, 0.3343, 0.5752], ["Ga", 0.3355, 0.6665, 0.5729], ["Ga", 0.3398, 0.17, 0.5728], ["Ga", 0.5041, 0.501, 0.5755], ["Ga", 0.6711, 0.8339, 0.5752], ["Ga", 0.5025, 0.0007, 0.5713], ["Ga", 0.6699, 0.3363, 0.573], ["Ga", 0.8369, 0.6698, 0.5744], ["Ga", 0.836, 0.1671, 0.5745], ["N", 0.1685, 0.6664, 0.5604], ["N", 0.3358, 0.0013, 0.5597], ["N", 0.1698, 0.1691, 0.5616], ["N", 0.3359, 0.4989, 0.5617], ["N", 0.5042, 0.8324, 0.5608], ["N", 0.5044, 0.3378, 0.5604], ["N", 0.6686, 0.6676, 0.5616], ["N", 0.8369, 0.0004, 0.5621], ["N", 0.671, 0.1688, 0.5605], ["N", 0.8366, 0.5037, 0.5605], ["N", 0.0011, 0.838, 0.5611], ["N", 0.0032, 0.3327, 0.5612], ["Ga", 0.1669, 0.6665, 0.5205], ["Ga", 0.3336, 0.0004, 0.5202], ["Ga", 0.1664, 0.1667, 0.5214], ["Ga", 0.3337, 0.4991, 0.5213], ["Ga", 0.501, 0.8328, 0.5208], ["Ga", 0.5007, 0.3344, 0.5208], ["Ga", 0.6667, 0.6666, 0.5215], ["Ga", 0.8339, 0.9998, 0.5216], ["Ga", 0.6679, 0.1675, 0.5207], ["Ga", 0.8337, 0.5008, 0.5208], ["Ga", 0.9995, 0.8343, 0.5211], ["Ga", 0.0006, 0.3329, 0.5211], ["N", 0.0, 0.5, 0.5079], ["N", 0.1667, 0.8333, 0.5079], ["N", 0.0, 0.0, 0.5079], ["N", 0.1667, 0.3333, 0.5079], ["N", 0.3333, 0.6667, 0.5079], ["N", 0.3333, 0.1667, 0.5079], ["N", 0.5, 0.5, 0.5079], ["N", 0.6667, 0.8333, 0.5079], ["N", 0.5, 0.0, 0.5079], ["N", 0.6667, 0.3333, 0.5079], ["N", 0.8333, 0.6667, 0.5079], ["N", 0.8333, 0.1667, 0.5079], ["Ga", 0.0, 0.5, 0.4678], ["Ga", 0.1667, 0.8333, 0.4678], ["Ga", 0.0, 0.0, 0.4678], ["Ga", 0.1667, 0.3333, 0.4678], ["Ga", 0.3333, 0.6667, 0.4678], ["Ga", 0.3333, 0.1667, 0.4678], ["Ga", 0.5, 0.5, 0.4678], ["Ga", 0.6667, 0.8333, 0.4678], ["Ga", 0.5, 0.0, 0.4678], ["Ga", 0.6667, 0.3333, 0.4678], ["Ga", 0.8333, 0.6667, 0.4678], ["Ga", 0.8333, 0.1667, 0.4678], ["N", 0.1667, 0.6667, 0.4547], ["N", 0.3333, 1.0, 0.4547], ["N", 0.1667, 0.1667, 0.4547], ["N", 0.3333, 0.5, 0.4547], ["N", 0.5, 0.8333, 0.4547], ["N", 0.5, 0.3333, 0.4547], ["N", 0.6667, 0.6667, 0.4547], ["N", 0.8333, 1.0, 0.4547], ["N", 0.6667, 0.1667, 0.4547], ["N", 0.8333, 0.5, 0.4547], ["N", 0.0, 0.8333, 0.4547], ["N", 1.0, 0.3333, 0.4547], ["Ga", 0.1667, 0.6667, 0.4147], ["Ga", 0.3333, 1.0, 0.4147], ["Ga", 0.1667, 0.1667, 0.4147], ["Ga", 0.3333, 0.5, 0.4147], ["Ga", 0.5, 0.8333, 0.4147], ["Ga", 0.5, 0.3333, 0.4147], ["Ga", 0.6667, 0.6667, 0.4147], ["Ga", 0.8333, 1.0, 0.4147], ["Ga", 0.6667, 0.1667, 0.4147], ["Ga", 0.8333, 0.5, 0.4147], ["Ga", 0.0, 0.8333, 0.4147], ["Ga", 1.0, 0.3333, 0.4147], ["N", 0.0, 0.5, 0.4016], ["N", 0.1667, 0.8333, 0.4016], ["N", 0.0, 0.0, 0.4016], ["N", 0.1667, 0.3333, 0.4016], ["N", 0.3333, 0.6667, 0.4016], ["N", 0.3333, 0.1667, 0.4016], ["N", 0.5, 0.5, 0.4016], ["N", 0.6667, 0.8333, 0.4016], ["N", 0.5, 0.0, 0.4016], ["N", 0.6667, 0.3333, 0.4016], ["N", 0.8333, 0.6667, 0.4016], ["N", 0.8333, 0.1667, 0.4016], ["Ga", 0.0, 0.5, 0.3615], ["Ga", 0.1667, 0.8333, 0.3615], ["Ga", 0.0, 0.0, 0.3615], ["Ga", 0.1667, 0.3333, 0.3615], ["Ga", 0.3333, 0.6667, 0.3615], ["Ga", 0.3333, 0.1667, 0.3615], ["Ga", 0.5, 0.5, 0.3615], ["Ga", 0.6667, 0.8333, 0.3615], ["Ga", 0.5, 0.0, 0.3615], ["Ga", 0.6667, 0.3333, 0.3615], ["Ga", 0.8333, 0.6667, 0.3615], ["Ga", 0.8333, 0.1667, 0.3615], ["N", 0.1667, 0.6667, 0.3484], ["N", 0.3333, 1.0, 0.3484], ["N", 0.1667, 0.1667, 0.3484], ["N", 0.3333, 0.5, 0.3484], ["N", 0.5, 0.8333, 0.3484], ["N", 0.5, 0.3333, 0.3484], ["N", 0.6667, 0.6667, 0.3484], ["N", 0.8333, 1.0, 0.3484], ["N", 0.6667, 0.1667, 0.3484], ["N", 0.8333, 0.5, 0.3484], ["N", 0.0, 0.8333, 0.3484], ["N", 1.0, 0.3333, 0.3484], ["H", 0.3333, 1.0, 0.3276], ["H", 0.1667, 0.1667, 0.3276], ["H", 0.3333, 0.5, 0.3276], ["H", 0.5, 0.8333, 0.3276], ["H", 0.6667, 0.6667, 0.3276], ["H", 0.6667, 0.1667, 0.3276], ["H", 0.8333, 0.5, 0.3276], ["H", 0.0, 0.8333, 0.3276], ["H", 1.0, 0.3333, 0.3276], ["Ga", 0.0054, 0.5043, 0.0014], ["Ga", 0.1687, 0.8385, 0.0007], ["Ga", 0.9985, 0.0006, 0.9989], ["Ga", 0.1687, 0.3327, 0.9989], ["Ga", 0.3332, 0.6686, 0.0005], ["Ga", 0.3379, 0.1677, 0.9997], ["Ga", 0.5006, 0.5, 0.9995], ["Ga", 0.6644, 0.8308, 0.9994], ["Ga", 0.5024, 0.0039, 0.0011], ["Ga", 0.6704, 0.336, 0.0012], ["Ga", 0.8371, 0.6698, 0.001], ["Ga", 0.8342, 0.1654, 0.0014], ["N", 0.1695, 0.6717, 0.0139], ["N", 0.3362, 0.0028, 0.0137], ["N", 0.1679, 0.1667, 0.012], ["N", 0.3332, 0.4995, 0.0124], ["N", 0.5012, 0.8348, 0.013], ["N", 0.5023, 0.3356, 0.013], ["N", 0.6663, 0.6662, 0.0128], ["N", 0.8314, 0.9967, 0.0129], ["N", 0.6698, 0.1692, 0.014], ["N", 0.8371, 0.5026, 0.0137], ["N", 0.0016, 0.8378, 0.0134], ["N", 0.0036, 0.3339, 0.0128], ["Ga", 0.1673, 0.6677, 0.0535], ["Ga", 0.3337, 0.0005, 0.0534], ["Ga", 0.1667, 0.1666, 0.0525], ["Ga", 0.3333, 0.4997, 0.0528], ["Ga", 0.5005, 0.8336, 0.053], ["Ga", 0.5001, 0.3337, 0.0531], ["Ga", 0.6664, 0.6666, 0.0529], ["Ga", 0.8332, 0.999, 0.053], ["Ga", 0.6671, 0.167, 0.0536], ["Ga", 0.8338, 0.5004, 0.0534], ["Ga", 0.0004, 0.8343, 0.0532], ["Ga", 0.001, 0.3335, 0.0531], ["N", 0.0, 0.5, 0.0662], ["N", 0.1667, 0.8333, 0.0662], ["N", 0.0, 0.0, 0.0662], ["N", 0.1667, 0.3333, 0.0662], ["N", 0.3333, 0.6667, 0.0662], ["N", 0.3333, 0.1667, 0.0662], ["N", 0.5, 0.5, 0.0662], ["N", 0.6667, 0.8333, 0.0662], ["N", 0.5, 0.0, 0.0662], ["N", 0.6667, 0.3333, 0.0662], ["N", 0.8333, 0.6667, 0.0662], ["N", 0.8333, 0.1667, 0.0662], ["Ga", 0.0, 0.5, 0.1063], ["Ga", 0.1667, 0.8333, 0.1063], ["Ga", 0.0, 0.0, 0.1063], ["Ga", 0.1667, 0.3333, 0.1063], ["Ga", 0.3333, 0.6667, 0.1063], ["Ga", 0.3333, 0.1667, 0.1063], ["Ga", 0.5, 0.5, 0.1063], ["Ga", 0.6667, 0.8333, 0.1063], ["Ga", 0.5, 0.0, 0.1063], ["Ga", 0.6667, 0.3333, 0.1063], ["Ga", 0.8333, 0.6667, 0.1063], ["Ga", 0.8333, 0.1667, 0.1063], ["N", 0.1667, 0.6667, 0.1194], ["N", 0.3333, 1.0, 0.1194], ["N", 0.1667, 0.1667, 0.1194], ["N", 0.3333, 0.5, 0.1194], ["N", 0.5, 0.8333, 0.1194], ["N", 0.5, 0.3333, 0.1194], ["N", 0.6667, 0.6667, 0.1194], ["N", 0.8333, 1.0, 0.1194], ["N", 0.6667, 0.1667, 0.1194], ["N", 0.8333, 0.5, 0.1194], ["N", 0.0, 0.8333, 0.1194], ["N", 1.0, 0.3333, 0.1194], ["Ga", 0.1667, 0.6667, 0.1594], ["Ga", 0.3333, 1.0, 0.1594], ["Ga", 0.1667, 0.1667, 0.1594], ["Ga", 0.3333, 0.5, 0.1594], ["Ga", 0.5, 0.8333, 0.1594], ["Ga", 0.5, 0.3333, 0.1594], ["Ga", 0.6667, 0.6667, 0.1594], ["Ga", 0.8333, 1.0, 0.1594], ["Ga", 0.6667, 0.1667, 0.1594], ["Ga", 0.8333, 0.5, 0.1594], ["Ga", 0.0, 0.8333, 0.1594], ["Ga", 1.0, 0.3333, 0.1594], ["N", 0.0, 0.5, 0.1725], ["N", 0.1667, 0.8333, 0.1725], ["N", 0.0, 0.0, 0.1725], ["N", 0.1667, 0.3333, 0.1725], ["N", 0.3333, 0.6667, 0.1725], ["N", 0.3333, 0.1667, 0.1725], ["N", 0.5, 0.5, 0.1725], ["N", 0.6667, 0.8333, 0.1725], ["N", 0.5, 0.0, 0.1725], ["N", 0.6667, 0.3333, 0.1725], ["N", 0.8333, 0.6667, 0.1725], ["N", 0.8333, 0.1667, 0.1725], ["Ga", 0.0, 0.5, 0.2126], ["Ga", 0.1667, 0.8333, 0.2126], ["Ga", 0.0, 0.0, 0.2126], ["Ga", 0.1667, 0.3333, 0.2126], ["Ga", 0.3333, 0.6667, 0.2126], ["Ga", 0.3333, 0.1667, 0.2126], ["Ga", 0.5, 0.5, 0.2126], ["Ga", 0.6667, 0.8333, 0.2126], ["Ga", 0.5, 0.0, 0.2126], ["Ga", 0.6667, 0.3333, 0.2126], ["Ga", 0.8333, 0.6667, 0.2126], ["Ga", 0.8333, 0.1667, 0.2126], ["N", 0.1667, 0.6667, 0.2257], ["N", 0.3333, 1.0, 0.2257], ["N", 0.1667, 0.1667, 0.2257], ["N", 0.3333, 0.5, 0.2257], ["N", 0.5, 0.8333, 0.2257], ["N", 0.5, 0.3333, 0.2257], ["N", 0.6667, 0.6667, 0.2257], ["N", 0.8333, 1.0, 0.2257], ["N", 0.6667, 0.1667, 0.2257], ["N", 0.8333, 0.5, 0.2257], ["N", 0.0, 0.8333, 0.2257], ["N", 1.0, 0.3333, 0.2257], ["H", 0.3333, 1.0, 0.2465], ["H", 0.1667, 0.1667, 0.2465], ["H", 0.3333, 0.5, 0.2465], ["H", 0.5, 0.8333, 0.2465], ["H", 0.6667, 0.6667, 0.2465], ["H", 0.6667, 0.1667, 0.2465], ["H", 0.8333, 0.5, 0.2465], ["H", 0.0, 0.8333, 0.2465], ["H", 1.0, 0.3333, 0.2465], ["Zn", 0.3373, 0.5131, 0.9445], ["Zn", 0.8137, 0.9737, 0.9418], ["O", 0.6188, 0.3528, 0.7532], ["Zn", 0.052, 0.2167, 0.8462], ["Zn", 0.8901, 0.9247, 0.8791], ["O", 0.355, 0.1743, 0.6101], ["Hf", 0.4377, 0.3958, 0.8307], ["Hf", 0.2992, 0.9869, 0.7377], ["O", 0.3107, 0.5338, 0.6689], ["Hf", 0.5843, 0.0261, 0.6833], ["Zn", 0.0366, 0.6849, 0.7234], ["Zn", 0.1737, 0.6944, 0.9446], ["O", 0.8743, 0.8375, 0.8028], ["O", 0.423, 0.0517, 0.7041], ["Hf", 0.579, 0.3281, 0.883], ["Zn", 0.6692, 0.1683, 0.6257], ["O", 0.4275, 0.2342, 0.8552], ["O", 0.8651, 0.1012, 0.8266], ["Zn", 0.3412, 0.503, 0.6307], ["O", 0.5422, 0.1936, 0.9154], ["O", 0.0192, 0.0216, 0.6149], ["O", 0.846, 0.82, 0.9147], ["O", 0.2555, 0.3597, 0.8483], ["Zn", 0.8099, 0.3932, 0.6843], ["O", 0.1273, 0.8846, 0.7112], ["Zn", 0.7667, 0.5377, 0.7456], ["O", 0.1651, 0.8769, 0.818], ["O", 0.1692, 0.3296, 0.9588], ["Zn", 0.6799, 0.6679, 0.6336], ["Zn", 0.5887, 0.0163, 0.8846], ["Zn", 0.3275, 0.7128, 0.7366], ["Zn", 0.7988, 0.2394, 0.8326], ["O", 0.9991, 0.4943, 0.6109], ["O", 0.6751, 0.0092, 0.919], ["Zn", 0.61, 0.6858, 0.8591], ["Zn", 0.4089, 0.3058, 0.754], ["O", 0.964, 0.6849, 0.7613], ["Zn", 0.8422, 0.5658, 0.8373], ["Zn", 0.2916, 0.7021, 0.8932], ["O", 0.4156, 0.6606, 0.761], ["O", 0.5125, 0.6164, 0.8224], ["Zn", 0.4149, 0.4426, 0.6853], ["Zn", 0.0261, 0.8482, 0.6327], ["Zn", 0.5393, 0.3535, 0.6349], ["Zn", 0.5138, 0.5833, 0.7458], ["Hf", 0.113, 0.7229, 0.7921], ["O", 0.8438, 0.674, 0.9634], ["O", 0.1712, 0.852, 0.9632], ["O", 0.3681, 0.2933, 0.6589], ["O", 0.5465, 0.5001, 0.8688], ["O", 0.0664, 0.0551, 0.8614], ["O", 0.841, 0.6753, 0.6123], ["Zn", 0.4831, 0.7176, 0.6808], ["Zn", 0.8512, 0.5163, 0.6293], ["O", 0.5064, 0.5047, 0.614], ["O", 0.8354, 0.1675, 0.6127], ["O", 0.8272, 0.792, 0.7168], ["Zn", 0.0138, 0.8977, 0.8328], ["Zn", 0.5789, 0.0391, 0.7864], ["Zn", 0.3424, 0.0022, 0.6254], ["Hf", 0.8564, 0.6507, 0.8966], ["Zn", 0.7325, 0.8914, 0.726], ["Zn", 0.5021, 0.8356, 0.6262], ["O", 0.4176, 0.3246, 0.7932], ["O", 0.0206, 0.5122, 0.9636], ["Zn", 0.8316, 0.9894, 0.7944], ["O", 0.7524, 0.0356, 0.6644], ["Zn", 0.0626, 0.0997, 0.7382], ["O", 0.0195, 0.1128, 0.7014], ["O", 0.6809, 0.2083, 0.869], ["O", 0.6804, 0.3373, 0.9632], ["Zn", 0.2078, 0.824, 0.6789], ["Zn", 0.3777, 0.1407, 0.6749], ["Zn", 0.1694, 0.6683, 0.6249], ["Zn", 0.6545, 0.9464, 0.8371], ["O", 0.4775, 0.9077, 0.8548], ["O", 0.9666, 0.3578, 0.6687], ["O", 0.8364, 0.1617, 0.9634], ["O", 0.7258, 0.4736, 0.6598], ["O", 0.974, 0.5593, 0.8142], ["O", 0.5552, 0.1525, 0.6569], ["Zn", 0.4952, 0.8452, 0.9441], ["O", 0.5021, 0.997, 0.6092], ["Zn", 0.9953, 0.3303, 0.6296], ["Hf", 0.6792, 0.1739, 0.9397], ["O", 0.1718, 0.684, 0.8654], ["Zn", 0.874, 0.3491, 0.8834], ["Zn", 0.3474, 0.4342, 0.8849], ["O", 0.6138, 0.8985, 0.7986], ["Zn", 0.1799, 0.1594, 0.9437], ["O", 0.3341, 0.6645, 0.6114], ["O", 0.3481, 0.8443, 0.9209], ["O", 0.6691, 0.8308, 0.6142], ["Zn", 0.3274, 0.0016, 0.9375], ["Zn", 0.1387, 0.5351, 0.6781], ["Zn", 0.4983, 0.3359, 0.9412], ["O", 0.378, 0.3021, 0.9062], ["O", 0.8867, 0.8353, 0.6588], ["O", 0.4964, 0.4996, 0.9607], ["O", 0.1999, 0.6731, 0.7083], ["O", 0.4388, 0.8504, 0.6622], ["O", 0.6854, 0.6424, 0.7636], ["O", 0.7056, 0.8723, 0.8676], ["O", 0.7389, 0.2066, 0.7056], ["O", 0.591, 0.6284, 0.671], ["O", 0.6843, 0.2161, 0.8026], ["Zn", 0.017, 0.854, 0.9408], ["Zn", 0.9068, 0.1812, 0.6875], ["O", 0.3307, 0.5631, 0.9073], ["O", 0.2554, 0.6793, 0.8101], ["Zn", 0.8796, 0.8084, 0.7594], ["O", 0.1696, 0.3359, 0.6146], ["O", 0.4276, 0.4253, 0.7235], ["Zn", 0.8518, 0.5091, 0.9467], ["O", 0.1749, 0.0198, 0.9174], ["Zn", 0.6144, 0.3347, 0.7934], ["O", 0.0802, 0.6573, 0.6584], ["Zn", 0.6774, 0.6568, 0.9452], ["Zn", 0.2063, 0.183, 0.6299], ["O", 0.6515, 0.8158, 0.9605], ["O", 0.8795, 0.9958, 0.7557], ["O", 0.5633, 0.8647, 0.7114], ["O", 0.8514, 0.5467, 0.7101], ["O", 0.8641, 0.3313, 0.9218], ["O", 0.489, 0.0615, 0.7563], ["Zn", 0.9864, 0.925, 0.6925], ["O", 0.2216, 0.9795, 0.6565], ["Zn", 0.6908, 0.662, 0.8032], ["O", 0.9824, 0.3506, 0.8528], ["O", 0.6788, 0.3405, 0.6106], ["O", 0.9915, 0.0076, 0.9604], ["O", 0.1689, 0.8338, 0.6094], ["O", 0.238, 0.1212, 0.7486], ["O", 0.2447, 0.8115, 0.7587], ["O", 0.6845, 0.5076, 0.9182], ["Zn", 0.8399, 0.9734, 0.6367], ["Zn", 0.1086, 0.5376, 0.8389], ["Zn", 0.4361, 0.708, 0.7991], ["Zn", 0.2939, 0.8371, 0.8412], ["Zn", 0.6344, 0.211, 0.7354], ["O", 0.0054, 0.6648, 0.9198], ["O", 0.7943, 0.4737, 0.8735], ["O", 0.8903, 0.7456, 0.8594], ["O", 0.5177, 0.0205, 0.9635], ["Zn", 0.0024, 0.3388, 0.9479], ["O", 0.3313, 0.6703, 0.9627], ["Zn", 0.7678, 0.6448, 0.6861], ["O", 0.6632, 0.4845, 0.8197], ["O", 0.3472, 0.1725, 0.9619], ["Zn", 0.2455, 0.1317, 0.8834]]}, "structure_after_r2scan": {"lattice_angstrom": [[9.567, 5.524, 0.0], [-9.567, 5.524, 0.0], [0.0, 0.0, 48.872]], "sites_fractional": [["Ga", 0.9981, 0.4975, 0.5729], ["Ga", 0.1669, 0.8342, 0.5722], ["Ga", 0.0039, 0.0042, 0.5752], ["Ga", 0.1675, 0.3334, 0.5751], ["Ga", 0.3327, 0.6643, 0.5731], ["Ga", 0.3386, 0.1688, 0.5731], ["Ga", 0.503, 0.4995, 0.5762], ["Ga", 0.6672, 0.8312, 0.5749], ["Ga", 0.5006, 0.9993, 0.5717], ["Ga", 0.6693, 0.334, 0.5742], ["Ga", 0.8353, 0.6679, 0.5749], ["Ga", 0.8341, 0.1648, 0.5741], ["N", 0.1665, 0.6651, 0.5605], ["N", 0.3344, 0.0005, 0.5598], ["N", 0.1696, 0.1692, 0.5613], ["N", 0.3353, 0.4979, 0.5618], ["N", 0.5011, 0.8307, 0.5607], ["N", 0.5044, 0.3367, 0.561], ["N", 0.6673, 0.6657, 0.5617], ["N", 0.8341, 0.998, 0.5616], ["N", 0.6694, 0.1673, 0.5606], ["N", 0.8344, 0.5018, 0.5607], ["N", 0.9998, 0.836, 0.5611], ["N", 0.0014, 0.3315, 0.5611], ["Ga", 0.1667, 0.6664, 0.5207], ["Ga", 0.3334, 0.0004, 0.5204], ["Ga", 0.1668, 0.167, 0.5213], ["Ga", 0.3338, 0.4991, 0.5215], ["Ga", 0.5006, 0.8328, 0.5208], ["Ga", 0.501, 0.3345, 0.5212], ["Ga", 0.6665, 0.6662, 0.5216], ["Ga", 0.8334, 0.9995, 0.5215], ["Ga", 0.6676, 0.1675, 0.5209], ["Ga", 0.8332, 0.5005, 0.521], ["Ga", 0.9992, 0.8338, 0.5212], ["Ga", 0.0005, 0.3329, 0.5211], ["N", 0.0, 0.5, 0.5079], ["N", 0.1667, 0.8333, 0.5079], ["N", 0.0, 0.0, 0.5079], ["N", 0.1667, 0.3333, 0.5079], ["N", 0.3333, 0.6667, 0.5079], ["N", 0.3333, 0.1667, 0.5079], ["N", 0.5, 0.5, 0.5079], ["N", 0.6667, 0.8333, 0.5079], ["N", 0.5, 0.0, 0.5079], ["N", 0.6667, 0.3333, 0.5079], ["N", 0.8333, 0.6667, 0.5079], ["N", 0.8333, 0.1667, 0.5079], ["Ga", 0.0, 0.5, 0.4678], ["Ga", 0.1667, 0.8333, 0.4678], ["Ga", 0.0, 0.0, 0.4678], ["Ga", 0.1667, 0.3333, 0.4678], ["Ga", 0.3333, 0.6667, 0.4678], ["Ga", 0.3333, 0.1667, 0.4678], ["Ga", 0.5, 0.5, 0.4678], ["Ga", 0.6667, 0.8333, 0.4678], ["Ga", 0.5, 0.0, 0.4678], ["Ga", 0.6667, 0.3333, 0.4678], ["Ga", 0.8333, 0.6667, 0.4678], ["Ga", 0.8333, 0.1667, 0.4678], ["N", 0.1667, 0.6667, 0.4547], ["N", 0.3333, 1.0, 0.4547], ["N", 0.1667, 0.1667, 0.4547], ["N", 0.3333, 0.5, 0.4547], ["N", 0.5, 0.8333, 0.4547], ["N", 0.5, 0.3333, 0.4547], ["N", 0.6667, 0.6667, 0.4547], ["N", 0.8333, 1.0, 0.4547], ["N", 0.6667, 0.1667, 0.4547], ["N", 0.8333, 0.5, 0.4547], ["N", 0.0, 0.8333, 0.4547], ["N", 1.0, 0.3333, 0.4547], ["Ga", 0.1667, 0.6667, 0.4147], ["Ga", 0.3333, 1.0, 0.4147], ["Ga", 0.1667, 0.1667, 0.4147], ["Ga", 0.3333, 0.5, 0.4147], ["Ga", 0.5, 0.8333, 0.4147], ["Ga", 0.5, 0.3333, 0.4147], ["Ga", 0.6667, 0.6667, 0.4147], ["Ga", 0.8333, 1.0, 0.4147], ["Ga", 0.6667, 0.1667, 0.4147], ["Ga", 0.8333, 0.5, 0.4147], ["Ga", 0.0, 0.8333, 0.4147], ["Ga", 1.0, 0.3333, 0.4147], ["N", 0.0, 0.5, 0.4016], ["N", 0.1667, 0.8333, 0.4016], ["N", 0.0, 0.0, 0.4016], ["N", 0.1667, 0.3333, 0.4016], ["N", 0.3333, 0.6667, 0.4016], ["N", 0.3333, 0.1667, 0.4016], ["N", 0.5, 0.5, 0.4016], ["N", 0.6667, 0.8333, 0.4016], ["N", 0.5, 0.0, 0.4016], ["N", 0.6667, 0.3333, 0.4016], ["N", 0.8333, 0.6667, 0.4016], ["N", 0.8333, 0.1667, 0.4016], ["Ga", 0.0, 0.5, 0.3615], ["Ga", 0.1667, 0.8333, 0.3615], ["Ga", 0.0, 0.0, 0.3615], ["Ga", 0.1667, 0.3333, 0.3615], ["Ga", 0.3333, 0.6667, 0.3615], ["Ga", 0.3333, 0.1667, 0.3615], ["Ga", 0.5, 0.5, 0.3615], ["Ga", 0.6667, 0.8333, 0.3615], ["Ga", 0.5, 0.0, 0.3615], ["Ga", 0.6667, 0.3333, 0.3615], ["Ga", 0.8333, 0.6667, 0.3615], ["Ga", 0.8333, 0.1667, 0.3615], ["N", 0.1667, 0.6667, 0.3484], ["N", 0.3333, 1.0, 0.3484], ["N", 0.1667, 0.1667, 0.3484], ["N", 0.3333, 0.5, 0.3484], ["N", 0.5, 0.8333, 0.3484], ["N", 0.5, 0.3333, 0.3484], ["N", 0.6667, 0.6667, 0.3484], ["N", 0.8333, 1.0, 0.3484], ["N", 0.6667, 0.1667, 0.3484], ["N", 0.8333, 0.5, 0.3484], ["N", 0.0, 0.8333, 0.3484], ["N", 1.0, 0.3333, 0.3484], ["H", 0.3333, 1.0, 0.3276], ["H", 0.1667, 0.1667, 0.3276], ["H", 0.3333, 0.5, 0.3276], ["H", 0.5, 0.8333, 0.3276], ["H", 0.6667, 0.6667, 0.3276], ["H", 0.6667, 0.1667, 0.3276], ["H", 0.8333, 0.5, 0.3276], ["H", 0.0, 0.8333, 0.3276], ["H", 1.0, 0.3333, 0.3276], ["Ga", 0.0028, 0.5026, 0.0015], ["Ga", 0.1651, 0.8361, 0.0002], ["Ga", 0.9963, 0.0002, 0.9984], ["Ga", 0.165, 0.3321, 0.9986], ["Ga", 0.3301, 0.6667, 0.0001], ["Ga", 0.3338, 0.1658, 0.9991], ["Ga", 0.4971, 0.4988, 0.9989], ["Ga", 0.6607, 0.8293, 0.9999], ["Ga", 0.4986, 0.002, 0.0012], ["Ga", 0.6679, 0.3343, 0.0013], ["Ga", 0.8332, 0.6684, 0.001], ["Ga", 0.8297, 0.1639, 0.0017], ["N", 0.1671, 0.6702, 0.0138], ["N", 0.3323, 0.0012, 0.0135], ["N", 0.165, 0.166, 0.0118], ["N", 0.3307, 0.4986, 0.0124], ["N", 0.4975, 0.8332, 0.0131], ["N", 0.4994, 0.3342, 0.0126], ["N", 0.6628, 0.6644, 0.0129], ["N", 0.8294, 0.9959, 0.0129], ["N", 0.6658, 0.1672, 0.0143], ["N", 0.8348, 0.5018, 0.0137], ["N", 0.9987, 0.8369, 0.0132], ["N", 0.9997, 0.332, 0.013], ["Ga", 0.1672, 0.6677, 0.0533], ["Ga", 0.3331, 0.0003, 0.0531], ["Ga", 0.1663, 0.1665, 0.0523], ["Ga", 0.3329, 0.4996, 0.0526], ["Ga", 0.4998, 0.8333, 0.053], ["Ga", 0.4996, 0.3335, 0.0527], ["Ga", 0.6658, 0.6661, 0.0529], ["Ga", 0.8331, 0.9989, 0.0529], ["Ga", 0.6665, 0.1667, 0.0537], ["Ga", 0.8336, 0.5004, 0.0534], ["Ga", 0.0001, 0.8344, 0.0529], ["Ga", 0.0006, 0.3332, 0.0531], ["N", 0.0, 0.5, 0.0662], ["N", 0.1667, 0.8333, 0.0662], ["N", 0.0, 0.0, 0.0662], ["N", 0.1667, 0.3333, 0.0662], ["N", 0.3333, 0.6667, 0.0662], ["N", 0.3333, 0.1667, 0.0662], ["N", 0.5, 0.5, 0.0662], ["N", 0.6667, 0.8333, 0.0662], ["N", 0.5, 0.0, 0.0662], ["N", 0.6667, 0.3333, 0.0662], ["N", 0.8333, 0.6667, 0.0662], ["N", 0.8333, 0.1667, 0.0662], ["Ga", 0.0, 0.5, 0.1063], ["Ga", 0.1667, 0.8333, 0.1063], ["Ga", 0.0, 0.0, 0.1063], ["Ga", 0.1667, 0.3333, 0.1063], ["Ga", 0.3333, 0.6667, 0.1063], ["Ga", 0.3333, 0.1667, 0.1063], ["Ga", 0.5, 0.5, 0.1063], ["Ga", 0.6667, 0.8333, 0.1063], ["Ga", 0.5, 0.0, 0.1063], ["Ga", 0.6667, 0.3333, 0.1063], ["Ga", 0.8333, 0.6667, 0.1063], ["Ga", 0.8333, 0.1667, 0.1063], ["N", 0.1667, 0.6667, 0.1194], ["N", 0.3333, 1.0, 0.1194], ["N", 0.1667, 0.1667, 0.1194], ["N", 0.3333, 0.5, 0.1194], ["N", 0.5, 0.8333, 0.1194], ["N", 0.5, 0.3333, 0.1194], ["N", 0.6667, 0.6667, 0.1194], ["N", 0.8333, 1.0, 0.1194], ["N", 0.6667, 0.1667, 0.1194], ["N", 0.8333, 0.5, 0.1194], ["N", 0.0, 0.8333, 0.1194], ["N", 1.0, 0.3333, 0.1194], ["Ga", 0.1667, 0.6667, 0.1594], ["Ga", 0.3333, 1.0, 0.1594], ["Ga", 0.1667, 0.1667, 0.1594], ["Ga", 0.3333, 0.5, 0.1594], ["Ga", 0.5, 0.8333, 0.1594], ["Ga", 0.5, 0.3333, 0.1594], ["Ga", 0.6667, 0.6667, 0.1594], ["Ga", 0.8333, 1.0, 0.1594], ["Ga", 0.6667, 0.1667, 0.1594], ["Ga", 0.8333, 0.5, 0.1594], ["Ga", 0.0, 0.8333, 0.1594], ["Ga", 1.0, 0.3333, 0.1594], ["N", 0.0, 0.5, 0.1725], ["N", 0.1667, 0.8333, 0.1725], ["N", 0.0, 0.0, 0.1725], ["N", 0.1667, 0.3333, 0.1725], ["N", 0.3333, 0.6667, 0.1725], ["N", 0.3333, 0.1667, 0.1725], ["N", 0.5, 0.5, 0.1725], ["N", 0.6667, 0.8333, 0.1725], ["N", 0.5, 0.0, 0.1725], ["N", 0.6667, 0.3333, 0.1725], ["N", 0.8333, 0.6667, 0.1725], ["N", 0.8333, 0.1667, 0.1725], ["Ga", 0.0, 0.5, 0.2126], ["Ga", 0.1667, 0.8333, 0.2126], ["Ga", 0.0, 0.0, 0.2126], ["Ga", 0.1667, 0.3333, 0.2126], ["Ga", 0.3333, 0.6667, 0.2126], ["Ga", 0.3333, 0.1667, 0.2126], ["Ga", 0.5, 0.5, 0.2126], ["Ga", 0.6667, 0.8333, 0.2126], ["Ga", 0.5, 0.0, 0.2126], ["Ga", 0.6667, 0.3333, 0.2126], ["Ga", 0.8333, 0.6667, 0.2126], ["Ga", 0.8333, 0.1667, 0.2126], ["N", 0.1667, 0.6667, 0.2257], ["N", 0.3333, 1.0, 0.2257], ["N", 0.1667, 0.1667, 0.2257], ["N", 0.3333, 0.5, 0.2257], ["N", 0.5, 0.8333, 0.2257], ["N", 0.5, 0.3333, 0.2257], ["N", 0.6667, 0.6667, 0.2257], ["N", 0.8333, 1.0, 0.2257], ["N", 0.6667, 0.1667, 0.2257], ["N", 0.8333, 0.5, 0.2257], ["N", 0.0, 0.8333, 0.2257], ["N", 1.0, 0.3333, 0.2257], ["H", 0.3333, 1.0, 0.2465], ["H", 0.1667, 0.1667, 0.2465], ["H", 0.3333, 0.5, 0.2465], ["H", 0.5, 0.8333, 0.2465], ["H", 0.6667, 0.6667, 0.2465], ["H", 0.6667, 0.1667, 0.2465], ["H", 0.8333, 0.5, 0.2465], ["H", 0.0, 0.8333, 0.2465], ["H", 1.0, 0.3333, 0.2465], ["Zn", 0.326, 0.5076, 0.9429], ["Zn", 0.8049, 0.9792, 0.9443], ["O", 0.5787, 0.3227, 0.7548], ["Zn", 0.0095, 0.1839, 0.8469], ["Zn", 0.8447, 0.8926, 0.8799], ["O", 0.3512, 0.1727, 0.6104], ["Hf", 0.3949, 0.3628, 0.8323], ["Hf", 0.2631, 0.9661, 0.7373], ["O", 0.2888, 0.5262, 0.6688], ["Hf", 0.5502, 0.0113, 0.6825], ["Zn", 0.9958, 0.6642, 0.7241], ["Zn", 0.1657, 0.6884, 0.9433], ["O", 0.8304, 0.801, 0.8048], ["O", 0.3892, 0.0333, 0.704], ["Hf", 0.562, 0.3049, 0.882], ["Zn", 0.6639, 0.1589, 0.6276], ["O", 0.3866, 0.2024, 0.8587], ["O", 0.8179, 0.0625, 0.8282], ["Zn", 0.3382, 0.5002, 0.631], ["O", 0.5191, 0.1893, 0.9166], ["O", 0.016, 0.0238, 0.6134], ["O", 0.8177, 0.7907, 0.9152], ["O", 0.2138, 0.3276, 0.8495], ["Zn", 0.7814, 0.3741, 0.6848], ["O", 0.0888, 0.8646, 0.7109], ["Zn", 0.7311, 0.5061, 0.749], ["O", 0.1286, 0.8571, 0.8193], ["O", 0.1602, 0.3309, 0.9594], ["Zn", 0.6818, 0.6737, 0.6354], ["Zn", 0.5612, 0.9844, 0.8859], ["Zn", 0.2712, 0.6775, 0.7391], ["Zn", 0.7581, 0.205, 0.8325], ["O", 0.9957, 0.4914, 0.6109], ["O", 0.6623, 0.0021, 0.9196], ["Zn", 0.5592, 0.6487, 0.8635], ["Zn", 0.3761, 0.2919, 0.7547], ["O", 0.9237, 0.6583, 0.7622], ["Zn", 0.8027, 0.5443, 0.8369], ["Zn", 0.2909, 0.7058, 0.8902], ["O", 0.3692, 0.6286, 0.7613], ["O", 0.4683, 0.5826, 0.8248], ["Zn", 0.3868, 0.4312, 0.6854], ["Zn", 0.0153, 0.8537, 0.6313], ["Zn", 0.5293, 0.342, 0.6352], ["Zn", 0.4858, 0.5738, 0.7452], ["Hf", 0.0735, 0.7021, 0.7932], ["O", 0.8327, 0.6677, 0.9634], ["O", 0.1606, 0.8426, 0.9628], ["O", 0.3445, 0.2839, 0.6592], ["O", 0.5056, 0.4625, 0.8704], ["O", 0.0227, 0.0257, 0.8629], ["O", 0.8404, 0.6732, 0.6128], ["Zn", 0.4625, 0.7085, 0.6809], ["Zn", 0.8512, 0.5178, 0.6315], ["O", 0.5044, 0.5016, 0.6147], ["O", 0.8347, 0.1609, 0.6122], ["O", 0.7881, 0.7598, 0.7171], ["Zn", 0.9734, 0.8724, 0.8341], ["Zn", 0.5354, 0.0011, 0.786], ["Zn", 0.3393, 0.0015, 0.627], ["Hf", 0.8327, 0.6248, 0.8969], ["Zn", 0.7317, 0.9006, 0.7224], ["Zn", 0.4932, 0.8301, 0.6262], ["O", 0.3737, 0.2912, 0.7945], ["O", 0.0153, 0.5073, 0.9637], ["Zn", 0.7878, 0.9519, 0.796], ["O", 0.7187, 0.0416, 0.6599], ["Zn", 0.0257, 0.0709, 0.7396], ["O", 0.9311, 0.0589, 0.7057], ["O", 0.6499, 0.1797, 0.8698], ["O", 0.6842, 0.3334, 0.9638], ["Zn", 0.1683, 0.8085, 0.6786], ["Zn", 0.3475, 0.1297, 0.6756], ["Zn", 0.1639, 0.6674, 0.6252], ["Zn", 0.6071, 0.9061, 0.8381], ["O", 0.4323, 0.8711, 0.8579], ["O", 0.9445, 0.3446, 0.6685], ["O", 0.8244, 0.1568, 0.9637], ["O", 0.708, 0.4635, 0.6603], ["O", 0.9357, 0.5364, 0.8143], ["O", 0.5188, 0.1402, 0.6557], ["Zn", 0.4862, 0.8397, 0.9441], ["O", 0.4988, 0.994, 0.6093], ["Zn", 0.9903, 0.3286, 0.6291], ["Hf", 0.6659, 0.1701, 0.9395], ["O", 0.1401, 0.6579, 0.8663], ["Zn", 0.8522, 0.3254, 0.8829], ["Zn", 0.3023, 0.4087, 0.8856], ["O", 0.5692, 0.8623, 0.7997], ["Zn", 0.171, 0.1551, 0.9412], ["O", 0.3266, 0.659, 0.6115], ["O", 0.341, 0.84, 0.9201], ["O", 0.6596, 0.8263, 0.6135], ["Zn", 0.3139, 0.9935, 0.9369], ["Zn", 0.1151, 0.5236, 0.6779], ["Zn", 0.4746, 0.3331, 0.939], ["O", 0.3034, 0.2788, 0.9118], ["O", 0.8638, 0.8455, 0.6552], ["O", 0.4905, 0.4997, 0.9602], ["O", 0.1588, 0.6523, 0.709], ["O", 0.4109, 0.8361, 0.6612], ["O", 0.6448, 0.6112, 0.7656], ["O", 0.6567, 0.838, 0.8701], ["O", 0.7039, 0.1898, 0.7051], ["O", 0.567, 0.6148, 0.6711], ["O", 0.6365, 0.1766, 0.8035], ["Zn", 0.0018, 0.8426, 0.9402], ["Zn", 0.87, 0.166, 0.6863], ["O", 0.3343, 0.5694, 0.9054], ["O", 0.2163, 0.657, 0.8099], ["Zn", 0.8344, 0.7774, 0.7603], ["O", 0.1655, 0.3354, 0.6143], ["O", 0.402, 0.4111, 0.7235], ["Zn", 0.8469, 0.5051, 0.9482], ["O", 0.1552, 0.9931, 0.9166], ["Zn", 0.5659, 0.295, 0.7948], ["O", 0.0533, 0.6421, 0.6573], ["Zn", 0.6693, 0.6582, 0.9445], ["Zn", 0.1978, 0.1802, 0.629], ["O", 0.6452, 0.8155, 0.9614], ["O", 0.8477, 0.9661, 0.7581], ["O", 0.5556, 0.8631, 0.7087], ["O", 0.8118, 0.515, 0.7126], ["O", 0.8538, 0.3158, 0.9209], ["O", 0.4509, 0.031, 0.7559], ["Zn", 0.94, 0.8892, 0.6913], ["O", 0.1959, 0.9684, 0.6562], ["Zn", 0.6457, 0.6272, 0.8052], ["O", 0.9463, 0.3226, 0.8506], ["O", 0.6795, 0.3338, 0.6118], ["O", 0.9849, 0.0051, 0.9597], ["O", 0.1675, 0.8338, 0.6097], ["O", 0.2067, 0.1054, 0.7472], ["O", 0.2012, 0.7911, 0.759], ["O", 0.6564, 0.4812, 0.9168], ["Zn", 0.8269, 0.9839, 0.6335], ["Zn", 0.0699, 0.5148, 0.8394], ["Zn", 0.3923, 0.671, 0.8], ["Zn", 0.2529, 0.8138, 0.8418], ["Zn", 0.595, 0.1849, 0.7353], ["O", 0.985, 0.6464, 0.9202], ["O", 0.7722, 0.4493, 0.8728], ["O", 0.8519, 0.7183, 0.8603], ["O", 0.511, 0.0166, 0.9636], ["Zn", 0.9921, 0.3321, 0.9479], ["O", 0.3252, 0.6667, 0.9622], ["Zn", 0.7162, 0.6006, 0.6904], ["O", 0.6181, 0.4457, 0.8214], ["O", 0.3376, 0.1665, 0.9614], ["Zn", 0.2122, 0.1056, 0.8834]]}, "definitions": "The barrier for holes is the channel's valence edge less the insulator's, and that for electrons is the insulator's conduction edge less the channel's. By our own rule, the glass's valence edge passes over one filled level for every 20 anions, which in oxides usually puts it 0.2 to 0.7 eV under the highest, and with nitrogen can put it further. Its conduction edge passes over up to as many empty levels that are spread over fewer than ten atoms.", "run_times": ["r²SCAN and HSE06 on the channel's crystal (4 atoms): 11 s on 16 vCPUs (Intel Xeon).", "melt, quench and vibrations of the glass with PET-MAD, 6 runs (134 atoms): 1,139 to 3,505 s each on 4 vCPUs (AMD EPYC, Intel Xeon).", "r²SCAN relaxation of the glass in the DFT code, 6 runs (134 atoms): 157 to 312 s each on 16 vCPUs (AMD EPYC, Intel Xeon).", "levels of the glass in the DFT code, once with HSE06 and twice with dielectric-dependent PBE0, 6 runs (134 atoms): 590 to 1,061 s each on 16 vCPUs (AMD EPYC, Intel Xeon).", "melt and quench of the insulator on the channel with PET-MAD, 10 runs (318 atoms): 1,080 to 5,037 s each on 16 vCPUs (AMD EPYC, Intel Xeon).", "r²SCAN relaxation of the stack in the DFT code, 10 runs (408 atoms): 407 to 1,133 s each on 16 vCPUs (AMD EPYC, Intel Xeon)."]}